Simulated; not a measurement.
{"material": "amorphous Tb₀.₈Mg₀.₂O₁.₄ on GaN", "family": "amorphous insulators on GaN and silicon carbide", "design": {"channel": "GaN", "host": "Tb", "guest": "Mg", "share": 0.2, "nitrogen": 0}, "what": "one periodic stack of amorphous Tb₀.₈Mg₀.₂O₁.₄ and GaN(0001), with two interfaces", "formula": "Ga120Mg9Tb36H18N120O72", "method": "Quenched from the melt with the learned potential PET-MAD, and partly relaxed in r²SCAN (our DFT code) with the channel's inner planes held. The barriers use this stack's line-up, HSE06 edges for the channel, and dielectric-dependent PBE0 edges for the vibrating glass. The channel is two mirrored halves, whose backs are capped with hydrogen and face each other across a gap.", "check_against_measurements": {"summary": "Barriers for holes were compared with 18 photoemission values from three groups, mostly of simple oxides on GaN. A change of insulator within one group's values was 0.63 eV off, against 1.03 eV for predicting no change, but among the metal oxides alone it was hardly better than predicting no change. Barriers for electrons failed the same check (1.6 eV off, no better than no change), and oxynitrides, the interface's own dipole and the other properties are unchecked.", "properties": {"barrier for holes": {"bar": "missed, with an error in a change of 0.63 eV, where 0.5 was allowed and predicting no change gives 1.03", "least_change_taken_as_resolved": "0.65 eV"}}, "failed": {"barrier for electrons": "an error in a change of 1.63 eV, against a bar of 0.50 and 1.60 for predicting no change"}}, "known_limit": "Against 12 measured cases on GaN and SiC, ten of this method's conduction edges were within about 0.8 eV, as often high as low. MgO's was about 3 eV too low, and that of an oxide of Al and Ti 1.5 eV too high. So a change in the barrier for electrons between insulators was no better than predicting none. Where our DFT code holds a lanthanide's 4f shell in the core, it uses pslibrary's PAW files with an added f projector. That projector was set by agreement with VASP, so a repeat in VASP isn't wholly independent.", "caveats": ["The learned potential treated Tb as Y. DFT has Tb with its 4f shell in the core, so the edges leave out any 4f levels.", "By our own rule, a cell is partly crystallised if its cations' strongest Bragg peak is over half a perfect crystal's. Glassy ones have 0.15 to 0.4 of it, and some lie between.", "The hybrid's gaps of these glasses can miss those of real films by about 2 eV either way. Silica's is 9.9 eV against a measured 8.9 (Afanas'ev and Stesmans, 2000), and MgO's barriers on GaN are 2.3 eV for holes and 0.1 for electrons, against a measured 1.2 and 2.8 (Supardan and colleagues, 2019)."], "quench_ps": 13.8, "partly_crystallised": false, "strongest_bragg_peak_of_the_cations": 0.242, "barriers_ev": {"electrons": 1.096, "holes": 1.199}, "r2scan_gap_at_one_k_point_ev": 2.344, "largest_force_left_ev_angstrom": 0.094, "structure_from_learned_potential": {"lattice_angstrom": [[9.567, 5.524, 0.0], [-9.567, 5.524, 0.0], [0.0, 0.0, 46.157]], "sites_fractional": [["Ga", 0.0002, 0.5015, 0.611], ["Ga", 0.1672, 0.8321, 0.6104], ["Ga", 0.0049, 0.9999, 0.6067], ["Ga", 0.1723, 0.3428, 0.6061], ["Ga", 0.3319, 0.6678, 0.6083], ["Ga", 0.3353, 0.1708, 0.5992], ["Ga", 0.5057, 0.5054, 0.6072], ["Ga", 0.6659, 0.8344, 0.6088], ["Ga", 0.5048, 0.0051, 0.6088], ["Ga", 0.6728, 0.3372, 0.6082], ["Ga", 0.8373, 0.6713, 0.6074], ["Ga", 0.8454, 0.1666, 0.6095], ["N", 0.1667, 0.668, 0.5946], ["N", 0.3352, 0.0019, 0.5948], ["N", 0.1686, 0.1713, 0.5928], ["N", 0.3404, 0.507, 0.5931], ["N", 0.4996, 0.8364, 0.5947], ["N", 0.5049, 0.3364, 0.5936], ["N", 0.6697, 0.6714, 0.5934], ["N", 0.8361, 0.9982, 0.5941], ["N", 0.6743, 0.169, 0.5954], ["N", 0.8359, 0.5029, 0.5942], ["N", 0.0069, 0.8352, 0.5937], ["N", 0.0023, 0.3371, 0.5942], ["Ga", 0.1661, 0.6661, 0.5524], ["Ga", 0.3331, 0.9972, 0.5512], ["Ga", 0.1647, 0.1671, 0.5502], ["Ga", 0.3345, 0.5016, 0.5513], ["Ga", 0.5, 0.8331, 0.5521], ["Ga", 0.5031, 0.3361, 0.5506], ["Ga", 0.6676, 0.6681, 0.5516], ["Ga", 0.8329, 0.9996, 0.5519], ["Ga", 0.6683, 0.1669, 0.5525], ["Ga", 0.8347, 0.5008, 0.5521], ["Ga", 0.0011, 0.833, 0.5517], ["Ga", 0.9993, 0.3342, 0.552], ["N", 0.0, 0.5, 0.5377], ["N", 0.1667, 0.8333, 0.5377], ["N", 0.0, 0.0, 0.5377], ["N", 0.1667, 0.3333, 0.5377], ["N", 0.3333, 0.6667, 0.5377], ["N", 0.3333, 0.1667, 0.5377], ["N", 0.5, 0.5, 0.5377], ["N", 0.6667, 0.8333, 0.5377], ["N", 0.5, 0.0, 0.5377], ["N", 0.6667, 0.3333, 0.5377], ["N", 0.8333, 0.6667, 0.5377], ["N", 0.8333, 0.1667, 0.5377], ["Ga", 0.0, 0.5, 0.4953], ["Ga", 0.1667, 0.8333, 0.4953], ["Ga", 0.0, 0.0, 0.4953], ["Ga", 0.1667, 0.3333, 0.4953], ["Ga", 0.3333, 0.6667, 0.4953], ["Ga", 0.3333, 0.1667, 0.4953], ["Ga", 0.5, 0.5, 0.4953], ["Ga", 0.6667, 0.8333, 0.4953], ["Ga", 0.5, 0.0, 0.4953], ["Ga", 0.6667, 0.3333, 0.4953], ["Ga", 0.8333, 0.6667, 0.4953], ["Ga", 0.8333, 0.1667, 0.4953], ["N", 0.1667, 0.6667, 0.4815], ["N", 0.3333, 1.0, 0.4815], ["N", 0.1667, 0.1667, 0.4815], ["N", 0.3333, 0.5, 0.4815], ["N", 0.5, 0.8333, 0.4815], ["N", 0.5, 0.3333, 0.4815], ["N", 0.6667, 0.6667, 0.4815], ["N", 0.8333, 1.0, 0.4815], ["N", 0.6667, 0.1667, 0.4815], ["N", 0.8333, 0.5, 0.4815], ["N", 0.0, 0.8333, 0.4815], ["N", 1.0, 0.3333, 0.4815], ["Ga", 0.1667, 0.6667, 0.4391], ["Ga", 0.3333, 1.0, 0.4391], ["Ga", 0.1667, 0.1667, 0.4391], ["Ga", 0.3333, 0.5, 0.4391], ["Ga", 0.5, 0.8333, 0.4391], ["Ga", 0.5, 0.3333, 0.4391], ["Ga", 0.6667, 0.6667, 0.4391], ["Ga", 0.8333, 1.0, 0.4391], ["Ga", 0.6667, 0.1667, 0.4391], ["Ga", 0.8333, 0.5, 0.4391], ["Ga", 0.0, 0.8333, 0.4391], ["Ga", 1.0, 0.3333, 0.4391], ["N", 0.0, 0.5, 0.4252], ["N", 0.1667, 0.8333, 0.4252], ["N", 0.0, 0.0, 0.4252], ["N", 0.1667, 0.3333, 0.4252], ["N", 0.3333, 0.6667, 0.4252], ["N", 0.3333, 0.1667, 0.4252], ["N", 0.5, 0.5, 0.4252], ["N", 0.6667, 0.8333, 0.4252], ["N", 0.5, 0.0, 0.4252], ["N", 0.6667, 0.3333, 0.4252], ["N", 0.8333, 0.6667, 0.4252], ["N", 0.8333, 0.1667, 0.4252], ["Ga", 0.0, 0.5, 0.3828], ["Ga", 0.1667, 0.8333, 0.3828], ["Ga", 0.0, 0.0, 0.3828], ["Ga", 0.1667, 0.3333, 0.3828], ["Ga", 0.3333, 0.6667, 0.3828], ["Ga", 0.3333, 0.1667, 0.3828], ["Ga", 0.5, 0.5, 0.3828], ["Ga", 0.6667, 0.8333, 0.3828], ["Ga", 0.5, 0.0, 0.3828], ["Ga", 0.6667, 0.3333, 0.3828], ["Ga", 0.8333, 0.6667, 0.3828], ["Ga", 0.8333, 0.1667, 0.3828], ["N", 0.1667, 0.6667, 0.3689], ["N", 0.3333, 1.0, 0.3689], ["N", 0.1667, 0.1667, 0.3689], ["N", 0.3333, 0.5, 0.3689], ["N", 0.5, 0.8333, 0.3689], ["N", 0.5, 0.3333, 0.3689], ["N", 0.6667, 0.6667, 0.3689], ["N", 0.8333, 1.0, 0.3689], ["N", 0.6667, 0.1667, 0.3689], ["N", 0.8333, 0.5, 0.3689], ["N", 0.0, 0.8333, 0.3689], ["N", 1.0, 0.3333, 0.3689], ["H", 0.3333, 1.0, 0.3468], ["H", 0.1667, 0.1667, 0.3468], ["H", 0.3333, 0.5, 0.3468], ["H", 0.5, 0.8333, 0.3468], ["H", 0.6667, 0.6667, 0.3468], ["H", 0.6667, 0.1667, 0.3468], ["H", 0.8333, 0.5, 0.3468], ["H", 0.0, 0.8333, 0.3468], ["H", 1.0, 0.3333, 0.3468], ["Ga", 0.9993, 0.5002, 0.9997], ["Ga", 0.1633, 0.8347, 0.0001], ["Ga", 0.9986, 0.9998, 0.9979], ["Ga", 0.1677, 0.3346, 0.9977], ["Ga", 0.3401, 0.6662, 0.9978], ["Ga", 0.3308, 0.1653, 0.9999], ["Ga", 0.4984, 0.4981, 0.0016], ["Ga", 0.6676, 0.8375, 0.0014], ["Ga", 0.4946, 0.9947, 0.0023], ["Ga", 0.6663, 0.3351, 0.0008], ["Ga", 0.8328, 0.6708, 0.0], ["Ga", 0.8384, 0.1672, 0.0004], ["N", 0.1693, 0.6674, 0.012], ["N", 0.3297, 0.9999, 0.0146], ["N", 0.1648, 0.1671, 0.0128], ["N", 0.3306, 0.4982, 0.0137], ["N", 0.4982, 0.831, 0.0149], ["N", 0.4983, 0.3302, 0.0143], ["N", 0.6653, 0.6675, 0.0143], ["N", 0.8364, 0.0021, 0.0143], ["N", 0.6681, 0.1665, 0.013], ["N", 0.8338, 0.5018, 0.0136], ["N", 0.9991, 0.8361, 0.0141], ["N", 0.0021, 0.3357, 0.0134], ["Ga", 0.1678, 0.667, 0.0553], ["Ga", 0.3324, 0.0001, 0.0565], ["Ga", 0.166, 0.1667, 0.0554], ["Ga", 0.3323, 0.4997, 0.0559], ["Ga", 0.4993, 0.8321, 0.0566], ["Ga", 0.4995, 0.3325, 0.0565], ["Ga", 0.6668, 0.6669, 0.0563], ["Ga", 0.8344, 0.0003, 0.0563], ["Ga", 0.6674, 0.1668, 0.056], ["Ga", 0.8339, 0.5006, 0.0561], ["Ga", 0.0, 0.8343, 0.0561], ["Ga", 0.0009, 0.3339, 0.0559], ["N", 0.0, 0.5, 0.0701], ["N", 0.1667, 0.8333, 0.0701], ["N", 0.0, 0.0, 0.0701], ["N", 0.1667, 0.3333, 0.0701], ["N", 0.3333, 0.6667, 0.0701], ["N", 0.3333, 0.1667, 0.0701], ["N", 0.5, 0.5, 0.0701], ["N", 0.6667, 0.8333, 0.0701], ["N", 0.5, 0.0, 0.0701], ["N", 0.6667, 0.3333, 0.0701], ["N", 0.8333, 0.6667, 0.0701], ["N", 0.8333, 0.1667, 0.0701], ["Ga", 0.0, 0.5, 0.1125], ["Ga", 0.1667, 0.8333, 0.1125], ["Ga", 0.0, 0.0, 0.1125], ["Ga", 0.1667, 0.3333, 0.1125], ["Ga", 0.3333, 0.6667, 0.1125], ["Ga", 0.3333, 0.1667, 0.1125], ["Ga", 0.5, 0.5, 0.1125], ["Ga", 0.6667, 0.8333, 0.1125], ["Ga", 0.5, 0.0, 0.1125], ["Ga", 0.6667, 0.3333, 0.1125], ["Ga", 0.8333, 0.6667, 0.1125], ["Ga", 0.8333, 0.1667, 0.1125], ["N", 0.1667, 0.6667, 0.1264], ["N", 0.3333, 1.0, 0.1264], ["N", 0.1667, 0.1667, 0.1264], ["N", 0.3333, 0.5, 0.1264], ["N", 0.5, 0.8333, 0.1264], ["N", 0.5, 0.3333, 0.1264], ["N", 0.6667, 0.6667, 0.1264], ["N", 0.8333, 1.0, 0.1264], ["N", 0.6667, 0.1667, 0.1264], ["N", 0.8333, 0.5, 0.1264], ["N", 0.0, 0.8333, 0.1264], ["N", 1.0, 0.3333, 0.1264], ["Ga", 0.1667, 0.6667, 0.1688], ["Ga", 0.3333, 1.0, 0.1688], ["Ga", 0.1667, 0.1667, 0.1688], ["Ga", 0.3333, 0.5, 0.1688], ["Ga", 0.5, 0.8333, 0.1688], ["Ga", 0.5, 0.3333, 0.1688], ["Ga", 0.6667, 0.6667, 0.1688], ["Ga", 0.8333, 1.0, 0.1688], ["Ga", 0.6667, 0.1667, 0.1688], ["Ga", 0.8333, 0.5, 0.1688], ["Ga", 0.0, 0.8333, 0.1688], ["Ga", 1.0, 0.3333, 0.1688], ["N", 0.0, 0.5, 0.1827], ["N", 0.1667, 0.8333, 0.1827], ["N", 0.0, 0.0, 0.1827], ["N", 0.1667, 0.3333, 0.1827], ["N", 0.3333, 0.6667, 0.1827], ["N", 0.3333, 0.1667, 0.1827], ["N", 0.5, 0.5, 0.1827], ["N", 0.6667, 0.8333, 0.1827], ["N", 0.5, 0.0, 0.1827], ["N", 0.6667, 0.3333, 0.1827], ["N", 0.8333, 0.6667, 0.1827], ["N", 0.8333, 0.1667, 0.1827], ["Ga", 0.0, 0.5, 0.2251], ["Ga", 0.1667, 0.8333, 0.2251], ["Ga", 0.0, 0.0, 0.2251], ["Ga", 0.1667, 0.3333, 0.2251], ["Ga", 0.3333, 0.6667, 0.2251], ["Ga", 0.3333, 0.1667, 0.2251], ["Ga", 0.5, 0.5, 0.2251], ["Ga", 0.6667, 0.8333, 0.2251], ["Ga", 0.5, 0.0, 0.2251], ["Ga", 0.6667, 0.3333, 0.2251], ["Ga", 0.8333, 0.6667, 0.2251], ["Ga", 0.8333, 0.1667, 0.2251], ["N", 0.1667, 0.6667, 0.2389], ["N", 0.3333, 1.0, 0.2389], ["N", 0.1667, 0.1667, 0.2389], ["N", 0.3333, 0.5, 0.2389], ["N", 0.5, 0.8333, 0.2389], ["N", 0.5, 0.3333, 0.2389], ["N", 0.6667, 0.6667, 0.2389], ["N", 0.8333, 1.0, 0.2389], ["N", 0.6667, 0.1667, 0.2389], ["N", 0.8333, 0.5, 0.2389], ["N", 0.0, 0.8333, 0.2389], ["N", 1.0, 0.3333, 0.2389], ["H", 0.3333, 1.0, 0.261], ["H", 0.1667, 0.1667, 0.261], ["H", 0.3333, 0.5, 0.261], ["H", 0.5, 0.8333, 0.261], ["H", 0.6667, 0.6667, 0.261], ["H", 0.6667, 0.1667, 0.261], ["H", 0.8333, 0.5, 0.261], ["H", 0.0, 0.8333, 0.261], ["H", 1.0, 0.3333, 0.261], ["O", 0.191, 0.8415, 0.6502], ["Tb", 0.4214, 0.9773, 0.7391], ["O", 0.4974, 0.1565, 0.9098], ["O", 0.0053, 0.6796, 0.9104], ["O", 0.1548, 0.248, 0.7416], ["O", 0.6897, 0.0671, 0.7496], ["O", 0.4962, 0.9784, 0.8631], ["O", 0.8321, 0.6888, 0.6463], ["O", 0.5551, 0.6726, 0.7546], ["O", 0.3308, 0.6636, 0.649], ["O", 0.5066, 0.0129, 0.6492], ["O", 0.3008, 0.0992, 0.8395], ["O", 0.66, 0.294, 0.7838], ["Tb", 0.4889, 0.337, 0.9319], ["Tb", 0.3331, 0.5963, 0.864], ["Tb", 0.1616, 0.1635, 0.9297], ["O", 0.3887, 0.3576, 0.7985], ["O", 0.6535, 0.8404, 0.649], ["Tb", 0.9147, 0.1765, 0.7348], ["O", 0.7241, 0.9286, 0.7992], ["O", 0.6919, 0.0334, 0.9081], ["Tb", 0.0011, 0.3361, 0.9305], ["O", 0.2527, 0.5199, 0.7802], ["O", 0.8471, 0.1679, 0.9594], ["Tb", 0.8363, 0.8626, 0.6714], ["Tb", 0.9927, 0.2966, 0.861], ["Tb", 0.3271, 0.0151, 0.6786], ["Tb", 0.7064, 0.6707, 0.8746], ["Tb", 0.0829, 0.1856, 0.6719], ["O", 0.1233, 0.9814, 0.9017], ["O", 0.762, 0.6995, 0.7015], ["Tb", 0.4864, 0.5855, 0.7999], ["Mg", 0.9533, 0.9749, 0.8842], ["O", 0.495, 0.0239, 0.7991], ["Mg", 0.5013, 0.8959, 0.9015], ["O", 0.8475, 0.2879, 0.7081], ["O", 0.2656, 0.1695, 0.6896], ["Tb", 0.334, 0.6271, 0.7354], ["O", 0.8327, 0.8891, 0.8505], ["Tb", 0.7061, 0.3162, 0.7371], ["O", 0.0035, 0.5139, 0.65], ["Tb", 0.3732, 0.3165, 0.8546], ["O", 0.666, 0.338, 0.9599], ["Mg", 0.3303, 0.997, 0.942], ["O", 0.2144, 0.7464, 0.8519], ["O", 0.4161, 0.8112, 0.7636], ["Tb", 0.8887, 0.8668, 0.8037], ["Tb", 0.7326, 0.1464, 0.796], ["O", 0.1586, 0.8408, 0.9599], ["Tb", 0.0433, 0.5105, 0.7797], ["O", 0.5026, 0.545, 0.8498], ["Tb", 0.6438, 0.203, 0.8725], ["Tb", 0.6781, 0.5171, 0.6725], ["O", 0.3526, 0.4868, 0.7039], ["Tb", 0.6471, 0.9157, 0.8459], ["O", 0.8355, 0.3511, 0.8996], ["O", 0.1219, 0.5957, 0.7276], ["O", 0.9981, 0.169, 0.8992], ["O", 0.9911, 0.9985, 0.9574], ["Mg", 0.816, 0.9849, 0.9363], ["O", 0.867, 0.1575, 0.6493], ["O", 0.6488, 0.5265, 0.9105], ["O", 0.672, 0.3391, 0.6482], ["Tb", 0.709, 0.1909, 0.6704], ["Tb", 0.6532, 0.1446, 0.9419], ["O", 0.5861, 0.3203, 0.8419], ["Mg", 0.4875, 0.8357, 0.6647], ["O", 0.512, 0.5024, 0.6468], ["O", 0.1278, 0.4936, 0.891], ["O", 0.7802, 0.1491, 0.8434], ["O", 0.3217, 0.8625, 0.912], ["Tb", 0.1881, 0.6834, 0.9369], ["O", 0.1539, 0.3245, 0.9575], ["Tb", 0.2794, 0.9526, 0.8737], ["O", 0.5113, 0.728, 0.892], ["Tb", 0.3726, 0.3187, 0.7235], ["O", 0.1325, 0.7353, 0.7844], ["O", 0.028, 0.0078, 0.6461], ["O", 0.5344, 0.1386, 0.705], ["O", 0.9458, 0.0326, 0.7071], ["Tb", 0.0088, 0.5974, 0.8676], ["Mg", 0.0568, 0.725, 0.7448], ["Tb", 0.1089, 0.0202, 0.7416], ["O", 0.3236, 0.1586, 0.959], ["O", 0.4506, 0.7329, 0.8269], ["Mg", 0.9855, 0.8337, 0.9351], ["O", 0.9971, 0.4981, 0.9583], ["Mg", 0.6133, 0.8695, 0.7634], ["O", 0.8399, 0.6814, 0.9608], ["Tb", 0.3263, 0.8152, 0.8074], ["O", 0.9392, 0.8176, 0.7565], ["O", 0.1968, 0.3573, 0.6449], ["Tb", 0.8247, 0.5206, 0.9335], ["Tb", 0.164, 0.2868, 0.7904], ["O", 0.4932, 0.4888, 0.9622], ["O", 0.3323, 0.3129, 0.9003], ["O", 0.0611, 0.0597, 0.7884], ["Tb", 0.4347, 0.1821, 0.7996], ["O", 0.4776, 0.9907, 0.963], ["O", 0.3563, 0.6633, 0.9574], ["Tb", 0.7577, 0.4809, 0.8144], ["O", 0.8655, 0.5271, 0.7576], ["O", 0.8512, 0.6359, 0.8497], ["Mg", 0.3563, 0.5088, 0.6629], ["O", 0.3891, 0.8187, 0.7011], ["Tb", 0.1538, 0.6599, 0.6781], ["Tb", 0.5622, 0.6741, 0.9374], ["O", 0.9462, 0.4499, 0.8281], ["O", 0.7108, 0.6365, 0.7966], ["O", 0.6076, 0.4275, 0.7199], ["O", 0.3492, 0.1319, 0.7544], ["O", 0.8164, 0.8334, 0.9107], ["O", 0.9511, 0.2755, 0.7782], ["Tb", 0.7338, 0.6362, 0.7457], ["O", 0.1925, 0.3594, 0.841], ["O", 0.6685, 0.8552, 0.9621], ["O", 0.1946, 0.8946, 0.7185]]}, "structure_after_r2scan": {"lattice_angstrom": [[9.567, 5.524, 0.0], [-9.567, 5.524, 0.0], [0.0, 0.0, 46.157]], "sites_fractional": [["Ga", 0.9991, 0.4986, 0.6111], ["Ga", 0.1652, 0.8291, 0.6099], ["Ga", 0.0049, 0.9988, 0.6077], ["Ga", 0.1705, 0.3382, 0.6056], ["Ga", 0.3292, 0.6641, 0.608], ["Ga", 0.3343, 0.1693, 0.5993], ["Ga", 0.5039, 0.5034, 0.6072], ["Ga", 0.6643, 0.8325, 0.609], ["Ga", 0.502, 0.0009, 0.6086], ["Ga", 0.6715, 0.334, 0.6079], ["Ga", 0.8357, 0.6681, 0.6075], ["Ga", 0.8447, 0.1644, 0.6095], ["N", 0.1649, 0.6652, 0.5944], ["N", 0.3339, 0.0, 0.5946], ["N", 0.1668, 0.1675, 0.5925], ["N", 0.3385, 0.504, 0.5929], ["N", 0.4979, 0.8331, 0.5946], ["N", 0.5042, 0.3349, 0.5935], ["N", 0.6685, 0.6695, 0.5936], ["N", 0.8354, 0.9957, 0.5943], ["N", 0.6728, 0.1657, 0.5954], ["N", 0.8349, 0.5003, 0.5942], ["N", 0.0047, 0.8335, 0.5939], ["N", 0.0014, 0.3347, 0.5941], ["Ga", 0.1657, 0.6656, 0.5524], ["Ga", 0.333, 0.9971, 0.5513], ["Ga", 0.1643, 0.1665, 0.5503], ["Ga", 0.3344, 0.5014, 0.5513], ["Ga", 0.4998, 0.8326, 0.5522], ["Ga", 0.503, 0.336, 0.5507], ["Ga", 0.6675, 0.6681, 0.5518], ["Ga", 0.833, 0.9993, 0.5522], ["Ga", 0.6682, 0.1665, 0.5525], ["Ga", 0.8347, 0.5006, 0.5522], ["Ga", 0.0007, 0.8331, 0.5519], ["Ga", 0.9991, 0.3341, 0.5521], ["N", 0.0, 0.5, 0.5377], ["N", 0.1667, 0.8333, 0.5377], ["N", 0.0, 0.0, 0.5377], ["N", 0.1667, 0.3333, 0.5377], ["N", 0.3333, 0.6667, 0.5377], ["N", 0.3333, 0.1667, 0.5377], ["N", 0.5, 0.5, 0.5377], ["N", 0.6667, 0.8333, 0.5377], ["N", 0.5, 0.0, 0.5377], ["N", 0.6667, 0.3333, 0.5377], ["N", 0.8333, 0.6667, 0.5377], ["N", 0.8333, 0.1667, 0.5377], ["Ga", 0.0, 0.5, 0.4953], ["Ga", 0.1667, 0.8333, 0.4953], ["Ga", 0.0, 0.0, 0.4953], ["Ga", 0.1667, 0.3333, 0.4953], ["Ga", 0.3333, 0.6667, 0.4953], ["Ga", 0.3333, 0.1667, 0.4953], ["Ga", 0.5, 0.5, 0.4953], ["Ga", 0.6667, 0.8333, 0.4953], ["Ga", 0.5, 0.0, 0.4953], ["Ga", 0.6667, 0.3333, 0.4953], ["Ga", 0.8333, 0.6667, 0.4953], ["Ga", 0.8333, 0.1667, 0.4953], ["N", 0.1667, 0.6667, 0.4815], ["N", 0.3333, 1.0, 0.4815], ["N", 0.1667, 0.1667, 0.4815], ["N", 0.3333, 0.5, 0.4815], ["N", 0.5, 0.8333, 0.4815], ["N", 0.5, 0.3333, 0.4815], ["N", 0.6667, 0.6667, 0.4815], ["N", 0.8333, 1.0, 0.4815], ["N", 0.6667, 0.1667, 0.4815], ["N", 0.8333, 0.5, 0.4815], ["N", 0.0, 0.8333, 0.4815], ["N", 1.0, 0.3333, 0.4815], ["Ga", 0.1667, 0.6667, 0.4391], ["Ga", 0.3333, 1.0, 0.4391], ["Ga", 0.1667, 0.1667, 0.4391], ["Ga", 0.3333, 0.5, 0.4391], ["Ga", 0.5, 0.8333, 0.4391], ["Ga", 0.5, 0.3333, 0.4391], ["Ga", 0.6667, 0.6667, 0.4391], ["Ga", 0.8333, 1.0, 0.4391], ["Ga", 0.6667, 0.1667, 0.4391], ["Ga", 0.8333, 0.5, 0.4391], ["Ga", 0.0, 0.8333, 0.4391], ["Ga", 1.0, 0.3333, 0.4391], ["N", 0.0, 0.5, 0.4252], ["N", 0.1667, 0.8333, 0.4252], ["N", 0.0, 0.0, 0.4252], ["N", 0.1667, 0.3333, 0.4252], ["N", 0.3333, 0.6667, 0.4252], ["N", 0.3333, 0.1667, 0.4252], ["N", 0.5, 0.5, 0.4252], ["N", 0.6667, 0.8333, 0.4252], ["N", 0.5, 0.0, 0.4252], ["N", 0.6667, 0.3333, 0.4252], ["N", 0.8333, 0.6667, 0.4252], ["N", 0.8333, 0.1667, 0.4252], ["Ga", 0.0, 0.5, 0.3828], ["Ga", 0.1667, 0.8333, 0.3828], ["Ga", 0.0, 0.0, 0.3828], ["Ga", 0.1667, 0.3333, 0.3828], ["Ga", 0.3333, 0.6667, 0.3828], ["Ga", 0.3333, 0.1667, 0.3828], ["Ga", 0.5, 0.5, 0.3828], ["Ga", 0.6667, 0.8333, 0.3828], ["Ga", 0.5, 0.0, 0.3828], ["Ga", 0.6667, 0.3333, 0.3828], ["Ga", 0.8333, 0.6667, 0.3828], ["Ga", 0.8333, 0.1667, 0.3828], ["N", 0.1667, 0.6667, 0.3689], ["N", 0.3333, 1.0, 0.3689], ["N", 0.1667, 0.1667, 0.3689], ["N", 0.3333, 0.5, 0.3689], ["N", 0.5, 0.8333, 0.3689], ["N", 0.5, 0.3333, 0.3689], ["N", 0.6667, 0.6667, 0.3689], ["N", 0.8333, 1.0, 0.3689], ["N", 0.6667, 0.1667, 0.3689], ["N", 0.8333, 0.5, 0.3689], ["N", 0.0, 0.8333, 0.3689], ["N", 1.0, 0.3333, 0.3689], ["H", 0.3333, 1.0, 0.3468], ["H", 0.1667, 0.1667, 0.3468], ["H", 0.3333, 0.5, 0.3468], ["H", 0.5, 0.8333, 0.3468], ["H", 0.6667, 0.6667, 0.3468], ["H", 0.6667, 0.1667, 0.3468], ["H", 0.8333, 0.5, 0.3468], ["H", 0.0, 0.8333, 0.3468], ["H", 1.0, 0.3333, 0.3468], ["Ga", 0.9973, 0.4983, 0.0003], ["Ga", 0.1614, 0.834, 0.0004], ["Ga", 0.9962, 0.9982, 0.9983], ["Ga", 0.1662, 0.3334, 0.9981], ["Ga", 0.3408, 0.6653, 0.9979], ["Ga", 0.3287, 0.1639, 0.0002], ["Ga", 0.4971, 0.4975, 0.0015], ["Ga", 0.6666, 0.8386, 0.0013], ["Ga", 0.4897, 0.9913, 0.0031], ["Ga", 0.664, 0.3336, 0.0009], ["Ga", 0.8297, 0.6693, 0.0001], ["Ga", 0.8371, 0.1659, 0.0006], ["N", 0.1684, 0.6666, 0.0119], ["N", 0.3265, 0.9988, 0.0152], ["N", 0.1629, 0.1657, 0.013], ["N", 0.3297, 0.4968, 0.0139], ["N", 0.4973, 0.8299, 0.0154], ["N", 0.4967, 0.3294, 0.0143], ["N", 0.6636, 0.6678, 0.0143], ["N", 0.8354, 0.0016, 0.0147], ["N", 0.6655, 0.1644, 0.0129], ["N", 0.8317, 0.5008, 0.0136], ["N", 0.9964, 0.8339, 0.0141], ["N", 0.0005, 0.3344, 0.0137], ["Ga", 0.1679, 0.667, 0.0552], ["Ga", 0.3318, 0.0001, 0.0568], ["Ga", 0.1656, 0.1665, 0.0555], ["Ga", 0.3322, 0.4996, 0.0559], ["Ga", 0.4993, 0.8318, 0.0568], ["Ga", 0.4992, 0.3325, 0.0564], ["Ga", 0.6665, 0.667, 0.0562], ["Ga", 0.8342, 0.0002, 0.0564], ["Ga", 0.667, 0.1665, 0.0559], ["Ga", 0.8335, 0.5007, 0.0561], ["Ga", 0.9995, 0.834, 0.0561], ["Ga", 0.0008, 0.3336, 0.056], ["N", 0.0, 0.5, 0.0701], ["N", 0.1667, 0.8333, 0.0701], ["N", 0.0, 0.0, 0.0701], ["N", 0.1667, 0.3333, 0.0701], ["N", 0.3333, 0.6667, 0.0701], ["N", 0.3333, 0.1667, 0.0701], ["N", 0.5, 0.5, 0.0701], ["N", 0.6667, 0.8333, 0.0701], ["N", 0.5, 0.0, 0.0701], ["N", 0.6667, 0.3333, 0.0701], ["N", 0.8333, 0.6667, 0.0701], ["N", 0.8333, 0.1667, 0.0701], ["Ga", 0.0, 0.5, 0.1125], ["Ga", 0.1667, 0.8333, 0.1125], ["Ga", 0.0, 0.0, 0.1125], ["Ga", 0.1667, 0.3333, 0.1125], ["Ga", 0.3333, 0.6667, 0.1125], ["Ga", 0.3333, 0.1667, 0.1125], ["Ga", 0.5, 0.5, 0.1125], ["Ga", 0.6667, 0.8333, 0.1125], ["Ga", 0.5, 0.0, 0.1125], ["Ga", 0.6667, 0.3333, 0.1125], ["Ga", 0.8333, 0.6667, 0.1125], ["Ga", 0.8333, 0.1667, 0.1125], ["N", 0.1667, 0.6667, 0.1264], ["N", 0.3333, 1.0, 0.1264], ["N", 0.1667, 0.1667, 0.1264], ["N", 0.3333, 0.5, 0.1264], ["N", 0.5, 0.8333, 0.1264], ["N", 0.5, 0.3333, 0.1264], ["N", 0.6667, 0.6667, 0.1264], ["N", 0.8333, 1.0, 0.1264], ["N", 0.6667, 0.1667, 0.1264], ["N", 0.8333, 0.5, 0.1264], ["N", 0.0, 0.8333, 0.1264], ["N", 1.0, 0.3333, 0.1264], ["Ga", 0.1667, 0.6667, 0.1688], ["Ga", 0.3333, 1.0, 0.1688], ["Ga", 0.1667, 0.1667, 0.1688], ["Ga", 0.3333, 0.5, 0.1688], ["Ga", 0.5, 0.8333, 0.1688], ["Ga", 0.5, 0.3333, 0.1688], ["Ga", 0.6667, 0.6667, 0.1688], ["Ga", 0.8333, 1.0, 0.1688], ["Ga", 0.6667, 0.1667, 0.1688], ["Ga", 0.8333, 0.5, 0.1688], ["Ga", 0.0, 0.8333, 0.1688], ["Ga", 1.0, 0.3333, 0.1688], ["N", 0.0, 0.5, 0.1827], ["N", 0.1667, 0.8333, 0.1827], ["N", 0.0, 0.0, 0.1827], ["N", 0.1667, 0.3333, 0.1827], ["N", 0.3333, 0.6667, 0.1827], ["N", 0.3333, 0.1667, 0.1827], ["N", 0.5, 0.5, 0.1827], ["N", 0.6667, 0.8333, 0.1827], ["N", 0.5, 0.0, 0.1827], ["N", 0.6667, 0.3333, 0.1827], ["N", 0.8333, 0.6667, 0.1827], ["N", 0.8333, 0.1667, 0.1827], ["Ga", 0.0, 0.5, 0.2251], ["Ga", 0.1667, 0.8333, 0.2251], ["Ga", 0.0, 0.0, 0.2251], ["Ga", 0.1667, 0.3333, 0.2251], ["Ga", 0.3333, 0.6667, 0.2251], ["Ga", 0.3333, 0.1667, 0.2251], ["Ga", 0.5, 0.5, 0.2251], ["Ga", 0.6667, 0.8333, 0.2251], ["Ga", 0.5, 0.0, 0.2251], ["Ga", 0.6667, 0.3333, 0.2251], ["Ga", 0.8333, 0.6667, 0.2251], ["Ga", 0.8333, 0.1667, 0.2251], ["N", 0.1667, 0.6667, 0.2389], ["N", 0.3333, 1.0, 0.2389], ["N", 0.1667, 0.1667, 0.2389], ["N", 0.3333, 0.5, 0.2389], ["N", 0.5, 0.8333, 0.2389], ["N", 0.5, 0.3333, 0.2389], ["N", 0.6667, 0.6667, 0.2389], ["N", 0.8333, 1.0, 0.2389], ["N", 0.6667, 0.1667, 0.2389], ["N", 0.8333, 0.5, 0.2389], ["N", 0.0, 0.8333, 0.2389], ["N", 1.0, 0.3333, 0.2389], ["H", 0.3333, 1.0, 0.261], ["H", 0.1667, 0.1667, 0.261], ["H", 0.3333, 0.5, 0.261], ["H", 0.5, 0.8333, 0.261], ["H", 0.6667, 0.6667, 0.261], ["H", 0.6667, 0.1667, 0.261], ["H", 0.8333, 0.5, 0.261], ["H", 0.0, 0.8333, 0.261], ["H", 1.0, 0.3333, 0.261], ["O", 0.184, 0.8342, 0.6495], ["Tb", 0.4057, 0.9527, 0.7372], ["O", 0.4896, 0.1484, 0.9117], ["O", 0.003, 0.6726, 0.91], ["O", 0.1372, 0.2299, 0.7425], ["O", 0.6678, 0.0442, 0.7498], ["O", 0.4786, 0.9575, 0.8645], ["O", 0.8282, 0.6788, 0.6465], ["O", 0.5354, 0.6486, 0.7537], ["O", 0.324, 0.6552, 0.6485], ["O", 0.4967, 0.002, 0.6489], ["O", 0.2804, 0.0722, 0.8399], ["O", 0.6371, 0.269, 0.7837], ["Tb", 0.4823, 0.3325, 0.9318], ["Tb", 0.3209, 0.5746, 0.8654], ["Tb", 0.155, 0.1563, 0.9302], ["O", 0.3714, 0.3342, 0.7969], ["O", 0.6496, 0.8369, 0.6492], ["Tb", 0.8948, 0.1515, 0.7359], ["O", 0.7115, 0.9076, 0.799], ["O", 0.6813, 0.0276, 0.9086], ["Tb", 0.997, 0.332, 0.9308], ["O", 0.2348, 0.5012, 0.7807], ["O", 0.8439, 0.1654, 0.96], ["Tb", 0.8329, 0.854, 0.6715], ["Tb", 0.9746, 0.2728, 0.8621], ["Tb", 0.3132, 0.0122, 0.6776], ["Tb", 0.6921, 0.6535, 0.8728], ["Tb", 0.0734, 0.1877, 0.674], ["O", 0.1144, 0.9705, 0.9025], ["O", 0.7572, 0.6875, 0.7016], ["Tb", 0.4675, 0.5624, 0.7997], ["Mg", 0.9419, 0.9576, 0.8848], ["O", 0.4839, 0.0005, 0.8028], ["Mg", 0.4935, 0.8803, 0.9026], ["O", 0.8339, 0.2672, 0.7087], ["O", 0.2492, 0.1579, 0.6922], ["Tb", 0.3136, 0.6043, 0.7354], ["O", 0.8213, 0.8743, 0.8511], ["Tb", 0.687, 0.2934, 0.7372], ["O", 0.0, 0.5039, 0.6501], ["Tb", 0.3551, 0.2916, 0.8546], ["O", 0.6612, 0.3324, 0.9602], ["Mg", 0.3237, 0.9931, 0.9413], ["O", 0.1991, 0.7137, 0.8528], ["O", 0.4001, 0.791, 0.7642], ["Tb", 0.8761, 0.8442, 0.8044], ["Tb", 0.7165, 0.1274, 0.797], ["O", 0.1512, 0.8366, 0.9603], ["Tb", 0.0241, 0.4894, 0.7811], ["O", 0.488, 0.5209, 0.8492], ["Tb", 0.6281, 0.1835, 0.8734], ["Tb", 0.6696, 0.5055, 0.6727], ["O", 0.3228, 0.459, 0.7031], ["Tb", 0.6288, 0.8948, 0.8458], ["O", 0.8319, 0.3468, 0.8975], ["O", 0.1057, 0.5817, 0.727], ["O", 0.9795, 0.1475, 0.9013], ["O", 0.985, 0.9921, 0.958], ["Mg", 0.8161, 0.9891, 0.9355], ["O", 0.8653, 0.154, 0.6491], ["O", 0.6473, 0.5178, 0.9098], ["O", 0.665, 0.3292, 0.6479], ["Tb", 0.6995, 0.1782, 0.6699], ["Tb", 0.642, 0.1324, 0.9439], ["O", 0.5668, 0.2973, 0.8418], ["Mg", 0.4793, 0.8255, 0.6647], ["O", 0.5074, 0.4995, 0.6468], ["O", 0.117, 0.4712, 0.8912], ["O", 0.7634, 0.1275, 0.8443], ["O", 0.3163, 0.854, 0.913], ["Tb", 0.1863, 0.6787, 0.9389], ["O", 0.1509, 0.3216, 0.9581], ["Tb", 0.2561, 0.9197, 0.8735], ["O", 0.5102, 0.717, 0.8912], ["Tb", 0.3581, 0.3058, 0.726], ["O", 0.1144, 0.7164, 0.7846], ["O", 0.0296, 0.0098, 0.6472], ["O", 0.5217, 0.12, 0.7038], ["O", 0.9339, 0.0148, 0.7076], ["Tb", 0.9881, 0.5684, 0.8683], ["Mg", 0.0386, 0.7035, 0.745], ["Tb", 0.0954, 0.0019, 0.7407], ["O", 0.3183, 0.1541, 0.9596], ["O", 0.4343, 0.7089, 0.8273], ["Mg", 0.9795, 0.8278, 0.9356], ["O", 0.9904, 0.4923, 0.9592], ["Mg", 0.5961, 0.8472, 0.7639], ["O", 0.8265, 0.6755, 0.9605], ["Tb", 0.3096, 0.7908, 0.8079], ["O", 0.9259, 0.7976, 0.756], ["O", 0.1972, 0.3431, 0.644], ["Tb", 0.8203, 0.514, 0.9336], ["Tb", 0.1437, 0.2635, 0.7913], ["O", 0.4974, 0.4897, 0.9623], ["O", 0.3227, 0.3079, 0.9003], ["O", 0.0482, 0.0373, 0.7879], ["Tb", 0.4136, 0.1538, 0.7997], ["O", 0.4624, 0.9789, 0.9642], ["O", 0.358, 0.6621, 0.9581], ["Tb", 0.7378, 0.4584, 0.8141], ["O", 0.8462, 0.5037, 0.7585], ["O", 0.8422, 0.6224, 0.8483], ["Mg", 0.3477, 0.4995, 0.6626], ["O", 0.3808, 0.7938, 0.7016], ["Tb", 0.1471, 0.6567, 0.6788], ["Tb", 0.5856, 0.6788, 0.937], ["O", 0.9233, 0.4239, 0.8275], ["O", 0.694, 0.6176, 0.7964], ["O", 0.5937, 0.4109, 0.7195], ["O", 0.3341, 0.1057, 0.7538], ["O", 0.8045, 0.8211, 0.9116], ["O", 0.9334, 0.2536, 0.7787], ["Tb", 0.7188, 0.6171, 0.7458], ["O", 0.174, 0.3322, 0.8413], ["O", 0.6691, 0.8624, 0.9623], ["O", 0.1817, 0.8745, 0.7155]]}, "definitions": "The barrier for holes is the channel's valence edge less the insulator's, and that for electrons is the insulator's conduction edge less the channel's. By our own rule, the glass's valence edge passes over one filled level for every 20 anions, which in oxides usually puts it 0.2 to 0.7 eV under the highest, and with nitrogen can put it further. Its conduction edge passes over up to as many empty levels that are spread over fewer than ten atoms.", "run_times": ["r²SCAN and HSE06 on the channel's crystal in our DFT code (4 atoms): 11 s on 16 vCPUs (Intel Xeon).", "melt, quench and vibrations of the glass with PET-MAD, 6 runs (96 atoms): 1,300 to 1,656 s each on 4 vCPUs (AMD EPYC).", "r²SCAN relaxation of the glass in our DFT code, 6 runs (96 atoms): 92 to 637 s each on 16 vCPUs (AMD EPYC, Intel Xeon).", "levels of the glass in our DFT code, once with HSE06 and twice with dielectric-dependent PBE0, 6 runs (96 atoms): 209 to 349 s each on 16 vCPUs (AMD EPYC, Intel Xeon).", "melt and quench of the insulator on the channel with PET-MAD, 10 runs (285 atoms): 995 to 2,160 s each on 16 vCPUs (AMD EPYC, Intel Xeon).", "r²SCAN relaxation of the stack in our DFT code, 10 runs (375 atoms): 331 to 1,245 s each on 16 vCPUs (AMD EPYC, Intel Xeon)."]}